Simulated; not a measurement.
{"film": "amorphous In–Ga oxide (In:Ga = 1:2)", "defect": "an oxygen vacancy", "method": "Plane-wave PAW DFT in VASP 6.6.1, with the potentials In_d, Ga_d_GW, Zn, O and H, at 450 eV, in a periodic amorphous cell of about 72 metal atoms, made self-consistent at the one k-point (¼, ¼, ¼). Each run begins with a rough one in PBEsol, which in a charged cell gives a BRMIX warning, as it starts from neutral atoms. Every run is a single point at a structure that r²SCAN relaxed in our DFT code, in a cell that a learned potential had quenched. A defect's structure is a minimum from a search about one site. It needn't be the lowest there, nor its charge the stable one. The cell has one defect for about 100 O, and a uniform background cancels any charge. Its O are matched to the perfect film's by the least movement, which also names any vacant site, and a distance from the defect is from the nearest of that site and its H. The O K edge is the absorption of X-rays by one O's 1s electron, in the dipole approximation, as the mean of three polarisations. The cell is made self-consistent, without spin, with a whole 1s electron or half of one taken from that O and from the cell, in the meta-GGA r²SCAN or LAK. With that density held, the empty levels are found at four special k-points. A line's energy is its level, plus the cost in total energy of the whole hole in the same functional, plus one constant for each method, which puts crystalline ZnO's highest peak at 537.6 eV, the median of seven published spectra, which span 1.1 eV. Lines are Gaussians, 1 eV wide at half height, and there are no vibrations or excitations of a second electron. Everything is for 528 to 548 eV. The edge is where the cross-section first reaches 0.25 Mb, the mean energy is weighted by it, and a peak is a maximum that stands out by 3% of the highest. An initial-state shift is the depth of r²SCAN's 1s level with no hole, less the mean in the perfect cell. For that, the levels of the half of the atoms that lie furthest from the defect are aligned with the perfect cell's. The O is the hydroxyl's, or at a vacancy the one within 4 Å whose level the vacancy changes most, up or down. It's compared with the O at the same site of the perfect film. A film's spectrum would be the mean over all its O. The initial-state shifts aren't corrected for the charged defect's periodic images or background. In, Ga and Zn count as bonded to O within 2.65, 2.35 and 2.5 Å, and to H within 2.45, 2.2 and 2.25, and H to O within 1.3.", "film's_making": "The film is modelled by 8 cubic, periodic and stoichiometric cells of 180 atoms, with no surface and no hydrogen of their own. A learned potential cooled each from a melt, at 10 K/ps from 1,900 to 700 K, at no pressure. r²SCAN relaxed the cells to zero pressure, though a cube keeps a shear stress of about 1 GPa, and aged them: it put a vacancy (neutral, and +2) or a proton at each O, or a hydride beside each metal atom, relaxed, undid that and relaxed again, and kept any form that was over 0.04 eV lower with no O–O or metal–metal bond. A wider search can still find lower ones. A sputtered or ALD film isn't made so, and its structure may differ.", "known_errors": "At three sites in r²SCAN with a whole hole, a 3×3×3 mesh in place of the four k-points changed the cross-section by 1% on average, and moved the edge and peaks by at most 0.1 eV, though a faint peak can come or go. No larger cell was tried, and no second code has repeated a spectrum.", "lab_check": "Six measured peaks of crystalline β-Ga₂O₃, In₂O₃ and Mg(OH)₂ were compared with our nearest ones. On the scale that we had fixed beforehand, from the highest peaks of ZnO and MgO, r²SCAN's with a whole hole were 1.0 eV off on average, or 30% of the peaks' spacing, which misses our bar of 15%. That matched different peaks of MgO, so after seeing the spectra we set the scale here on ZnO alone. On it the miss is 0.5 eV (15%) with a whole hole in either functional, which is no fresh test. Half a hole does as well on the oxides, but gives no separate first peak in the hydroxide. The heights weren't checked, and we found no measured spectrum of a film like these or of a defect.", "series": "O K edges: oxygen vacancies in amorphous In–Ga oxide (In:Ga = 1:2)", "cell": {"name": "cell 3, site 99", "atoms_with_no_defect": "In24 Ga48 O108", "side_Å": 12.97, "film's_density_g/cm³": 5.82}, "charge": "+2", "metals_about_the_vacant_site_in_the_perfect_film": "Ga3", "atoms_within_4_Å_of_the_defect_or_described_below,_by_their_numbers_in_this_cell,_xyz_in_Å": "the vacant site: 0.00 0.00 0.00; O 72: -1.15 0.99 -0.26; Ga 30: 0.37 2.05 0.03; Ga 62: 1.45 -1.84 -0.71; Ga 59: -2.25 0.31 1.07; O 173: -1.15 -0.38 2.37; O 78: 0.23 -2.08 -1.99; O 138: 2.71 -0.59 -0.89; O 75: 2.20 -0.05 2.05; O 152: 2.24 2.04 0.15; O 168: 0.11 2.58 1.73; In 3: 0.48 0.99 3.01; O 109: -1.44 -2.95 0.22; Ga 61: 3.21 0.47 0.57; O 156: 0.15 2.94 -1.54; O 136: -0.60 0.72 -3.21; In 7: -1.77 1.99 -2.07; O 139: -3.36 -0.94 0.24; O 132: 1.65 -3.13 0.47; Ga 58: -1.58 -2.88 -1.65; O 106: -2.88 1.82 2.05", "O": "atom 106", "is": "the most changed O within 4 Å", "neighbours_(and_how_many_O_each_metal_has)": "Ga at 1.90 Å (4 O), Ga at 2.02 Å (5 O), In at 2.04 Å (4 O)", "from_the_defect_Å": 3.97, "in_the_perfect_film": "Ga at 1.79 Å (4 O), In at 2.02 Å (5 O), In at 2.12 Å (6 O)", "moved_from_there_Å": 1.11, "initial-state_shift_in_r²SCAN_eV": 0.29, "of_which_the_change_from_the_perfect_film_eV": 0.96, "absorption_in_the_perfect_film": {"cross-section_in_Mb_at_every_0.5_eV_from_528_eV": {"r²SCAN, whole hole": "0.00 0.00 0.00 0.00 0.00 0.01 0.03 0.09 0.19 0.35 0.58 0.84 0.99 0.90 0.70 0.65 0.70 0.67 0.57 0.56 0.69 0.81 0.88 0.91 0.84 0.69 0.58 0.54 0.49 0.45 0.43 0.42 0.40 0.35 0.30 0.28 0.26 0.24 0.25 0.27 0.30", "r²SCAN, half a hole": "0.00 0.00 0.00 0.00 0.01 0.03 0.07 0.12 0.20 0.33 0.51 0.72 0.88 0.84 0.72 0.75 0.81 0.72 0.60 0.64 0.77 0.90 1.03 1.08 1.03 0.89 0.79 0.71 0.67 0.64 0.60 0.55 0.47 0.39 0.36 0.34 0.30 0.29 0.30 0.32 0.37", "LAK, whole hole": "0.00 0.00 0.00 0.00 0.00 0.01 0.04 0.10 0.20 0.35 0.57 0.81 0.95 0.88 0.70 0.66 0.68 0.63 0.54 0.54 0.68 0.80 0.86 0.88 0.82 0.67 0.55 0.52 0.49 0.44 0.43 0.42 0.39 0.33 0.29 0.27 0.25 0.24 0.24 0.27 0.30"}, "peaks_in_eV_(and_Mb)": {"r²SCAN, whole hole": "534.1 (0.99), 536.1 (0.71), 539.4 (0.91)", "r²SCAN, half a hole": "534.1 (0.89), 535.9 (0.81), 539.5 (1.08)", "LAK, whole hole": "534.1 (0.95), 535.9 (0.68), 539.4 (0.88)"}, "edge_eV": {"r²SCAN, whole hole": 532.22, "r²SCAN, half a hole": 532.22, "LAK, whole hole": 532.21}, "mean_energy_eV": {"r²SCAN, whole hole": 538.71, "r²SCAN, half a hole": 539.08, "LAK, whole hole": 538.7}}, "absorption_with_the_defect": {"cross-section_in_Mb_at_every_0.5_eV_from_528_eV": {"r²SCAN, whole hole": "0.00 0.00 0.00 0.00 0.00 0.01 0.07 0.15 0.27 0.48 0.76 1.04 1.15 1.05 0.86 0.65 0.53 0.50 0.54 0.61 0.72 0.74 0.70 0.67 0.60 0.53 0.51 0.55 0.55 0.47 0.43 0.42 0.39 0.37 0.41 0.41 0.34 0.30 0.33 0.36 0.34", "r²SCAN, half a hole": "0.00 0.00 0.00 0.00 0.00 0.03 0.08 0.16 0.29 0.45 0.67 0.91 1.05 1.12 1.07 0.88 0.69 0.62 0.64 0.77 0.81 0.75 0.81 0.85 0.79 0.68 0.66 0.75 0.73 0.60 0.54 0.50 0.45 0.46 0.49 0.44 0.38 0.38 0.41 0.40 0.40", "LAK, whole hole": "0.00 0.00 0.00 0.00 0.00 0.02 0.08 0.16 0.27 0.49 0.76 1.04 1.13 1.01 0.82 0.63 0.51 0.49 0.53 0.60 0.69 0.69 0.66 0.64 0.57 0.50 0.49 0.52 0.53 0.48 0.43 0.42 0.38 0.37 0.40 0.40 0.33 0.30 0.33 0.35 0.33"}, "peaks_in_eV_(and_Mb)": {"r²SCAN, whole hole": "533.9 (1.16), 538.3 (0.75), 541.7 (0.56), 545.2 (0.42)", "r²SCAN, half a hole": "534.6 (1.12), 537.8 (0.82), 539.4 (0.85), 541.7 (0.76), 545.0 (0.49)", "LAK, whole hole": "533.9 (1.13), 538.2 (0.70), 541.8 (0.54), 545.2 (0.41)"}, "edge_eV": {"r²SCAN, whole hole": 531.95, "r²SCAN, half a hole": 531.85, "LAK, whole hole": 531.93}, "mean_energy_eV": {"r²SCAN, whole hole": 538.62, "r²SCAN, half a hole": 538.9, "LAK, whole hole": 538.6}}, "change_from_the_perfect_film_eV": {"edge": {"r²SCAN, whole hole": -0.27, "r²SCAN, half a hole": -0.37, "LAK, whole hole": -0.28}, "mean energy": {"r²SCAN, whole hole": -0.09, "r²SCAN, half a hole": -0.19, "LAK, whole hole": -0.09}}, "run_times": ["r²SCAN ground state, with core levels and field gradients, in VASP, 2 runs (179 to 180 atoms): 783 to 1,068 s each on 16 vCPUs (Intel Xeon).", "r²SCAN single point with a core hole, and its absorption at that density, in VASP, 2 runs (179 to 180 atoms): 2,232 to 3,237 s each on 16 vCPUs (AMD EPYC, Intel Xeon).", "r²SCAN single point with half a core hole, and its absorption at that density, in VASP, 2 runs (179 to 180 atoms): 2,176 to 2,511 s each on 16 vCPUs (AMD EPYC).", "LAK single point with a core hole, and its absorption at that density, in VASP, 2 runs (179 to 180 atoms): 1,718 to 3,317 s each on 16 vCPUs (AMD EPYC, Intel Xeon).", "LAK ground state, with core levels and field gradients, in VASP, 2 runs (179 to 180 atoms): 944 to 976 s each on 16 vCPUs (AMD EPYC, Intel Xeon)."]}